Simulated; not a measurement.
{"formula": "Sr3Pt8In", "space_group": "R3m", "property": "orbital make-up of the electronic states", "method": {"name": "r²SCAN, with Löwdin's projections of the states", "program": "our DFT code", "known_error": "In our tests on 61 crystals, our DFT code and VASP agreed within 0.05 eV on a centre and 1 point on a share nine times in ten, but another choice of orbitals often changes a share by 10 to 60% of itself, and typically moves a centre by 0.1 eV, or by 0.3 for an early metal's d and 0.7 for a metal's p."}, "notes": ["Our DFT code projects the states on free atoms' orbitals, made orthogonal by Löwdin's method, and our own script averages over energy, so counts and shares are approximate.", "A shell's centre is the mean energy of the middle 80% of its filled states, over all its element's atoms, and its marks are the means around their 10% and 90% points. Its count includes its share of the bonds, so a formally empty shell has one too.", "Energies are from the Fermi level, and states are counted down to −12 eV, or −17 for In 5s and In 5p. A shell may have gaps between its marks, so its centre is a mean and needn't be a level. Weight in a distant band can pull a mark far out, and the centre too.", "Densities of states are of both spins, and are converged to about 5%, except beside narrow peaks and in dips. Those at the Fermi level are averaged over about 0.1 eV, so beside a steep edge they take in its tail.", "The rest of the states lies in shells that aren't named, such as most elements' outer s, or in no orbital, as between the atoms. Most metals' empty p shells aren't projected on, so their neighbours' counts and shares take in part of that weight.", "The empty d shell of Sr is projected on for the shares, and not for the counts.", "The d shell of Sr is wide enough to take in part of the neighbours' states, so its weight at the Fermi level can be too high.", "These states are calculated without spin–orbit coupling, which would split In 5p and Pt 5d."], "values": {"filled_shells": {"Pt 5d": {"electrons_per_atom": 9.1, "centre_eV": -3.18, "lower_mark_eV": -5.2, "upper_mark_eV": -1.3}, "In 5s": {"electrons_per_atom": 1.6, "centre_eV": -4.94, "lower_mark_eV": -7.6, "upper_mark_eV": -0.8}, "In 5p": {"electrons_per_atom": 1.9, "centre_eV": -3.93, "lower_mark_eV": -6.2, "upper_mark_eV": -1.3}}, "states_at_the_fermi_level_per_eV_per_atom": 0.37, "mean_states_per_eV_per_atom_in_ranges_from_the_fermi_level": {"−1.5 to 0 eV": 0.63, "−0.3 to 0 eV": 0.32, "0 to 0.3 eV": 0.5, "0 to 1.5 eV": 0.41}, "shares_at_the_fermi_level_percent": {"Pt 5d": 66, "Sr 4d": 10, "In 5p": 6, "the rest": 18}, "states_at_the_fermi_level_per_eV_per_atom_of_its_element": {"Sr 4d": 0.14, "Pt 5d": 0.37, "In 5s": 0.022, "In 5p": 0.27}}, "structure": {"cell": {"a": 5.486, "c": 26.803}, "sites": [["Sr", "3a", 0, 0, 0], ["Sr", "3a", 0, 0, 0.1272], ["Sr", "3a", 0, 0, 0.5049], ["Pt", "3a", 0, 0, 0.314], ["Pt", "3a", 0, 0, 0.8145], ["Pt", "9b", 0.1661, 0.8339, 0.899], ["Pt", "9b", 0.1682, 0.8318, 0.3966], ["In", "3a", 0, 0, 0.6284]], "relaxed_in": "r²SCAN", "starting_structure": "a calculated one from the Alexandria database"}, "ground_state": {"method": "r²SCAN", "program": "our DFT code", "energy_above_hull_meV_per_atom": 13, "magnetic_order": "none"}, "notes_on_the_results": {"notes": ["Within 1.5 eV of the Fermi level the density of states, per eV and atom and averaged over about 0.1 eV, is highest (1.16) at −1.30 eV. Within 1.5 eV of the Fermi level it is lowest (0.25) at the upper end of that range."]}, "run_times": {"this_property": ["Our DFT code, r²SCAN single point with density of states, 2 runs (12 atoms, 8×8×8 k-mesh, 14×14×14 k-mesh for the density of states): 84 to 95 s each on 16 vCPUs (AMD EPYC).", "Of these, the runs added for the analysis of the shells (methods run: r²SCAN) used 25 vCPU-minutes.", "Of these, the runs added for the analysis of the Fermi level (methods run: r²SCAN) used 22 vCPU-minutes.", "A calculation may also rest on runs that weren't added for it."]}}